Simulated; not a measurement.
{"conductor": "Rh (fcc)", "boundary": "Σ77 (645)[11-2] symmetric tilt boundary", "disorientation_deg": 55.1, "series": ["The resistance of grain boundaries in Rh (fcc): symmetric tilt about [11-2]", "The resistance of the Σ77 (645)[11-2] symmetric tilt boundary in cubic conductors"], "method": "Landauer transmission at zero bias between two semi-infinite perfect crystals, from plane-wave PAW DFT in our DFT code, in r²SCAN, PBEsol and LAK (the meta-GGA of Lebeda, Aschebrock and Kümmel), all on one structure. The junction's potential comes from a slab of 220 atoms, with about 15 Å or more of each crystal, k-points that span 38 Å or more, a Gaussian smearing of 0.1 eV and no search for lower electronic states. Each crystal's potential comes from a bulk run of its own. The plane waves fade out smoothly around 450 eV in r²SCAN, 360 eV in PBEsol and 570 eV in LAK. The conductance per area, G, is averaged over the electrons' energies at 300 K, with the atoms at rest, and is summed over 287 inequivalent k-points in r²SCAN, which the program refined. With G₁ and G₂ the perfect crystals' ballistic conductances, the specific resistance is 1/G − (1/G₁ + 1/G₂)/2, a formula that takes the arriving electrons' directions to be randomised. 1 fΩ m² is 10⁻¹⁵ Ω m². In r²SCAN, PBEsol and LAK we left out the program's second self-consistent run, at 300 K and on refined k-points.", "structure_found_by": "The clean boundary is flat, ordered and at 0 K. 3,347 trials on interatomic potentials, ranked by the learned potential PET-MAD, proposed its forms. r²SCAN relaxed the best in a periodic bicrystal, whose boundaries are about 12 Å apart, and this is the lowest that ended soundly, or the simplest that ties with it. It was then set between two perfect crystals at r²SCAN's lattice, which were held at the offset of that bicrystal's grains, and r²SCAN relaxed the 18 Å between them again, in a slab with about 7 Å or more of each.", "tests": "On 15 ordered grain boundaries in 11 conductors, 25 Å of each crystal in the slab changed the resistance by at most 0.5%. Relaxing a region about 10 Å thicker around each of those boundaries changed its resistance by at most 2%. As a second code, SIESTA with TBtrans repeated 200 of our smaller ordered boundaries in PBEsol, on the same structures and by the same formula. Of those, 95 had a guest, and 183 were drawn at random. It gave no result on 2 more. Our DFT code's whole resistance differed from SIESTA's by a median 1.3%, and by at most 20%.", "lab_check": "This method missed its lab check. As a share of what measured polycrystals show for each boundary crossed, which is itself uncertain by up to twofold, the median resistance of clean coincidence boundaries was about 90% in Al, 20% in Cu and 20% in Ni. Against less certain measurements it was about 50% in Au and 80% in Mo. Aluminium's coherent twin resisted 9 times as much as in its one measurement, in each of two programs. Earlier studies by this method missed too, as real boundaries in bulk metals resisted more than the calculated ones.", "results": {"r²SCAN": {"specific_resistance_fOhm_m2": 0.321, "conductance_per_fOhm_m2": 1.3, "perfect_crystal's_ballistic_conductance_per_fOhm_m2": 2.23, "percent_of_channels_reflected": 41.8, "program's_estimate_of_the_k_sum's_error_in_the_conductance_percent": 0.8}, "PBEsol": {"specific_resistance_fOhm_m2": 0.327, "conductance_per_fOhm_m2": 1.287, "perfect_crystal's_ballistic_conductance_per_fOhm_m2": 2.22, "percent_of_channels_reflected": 42.0, "program's_estimate_of_the_k_sum's_error_in_the_conductance_percent": 0.8}, "LAK": {"specific_resistance_fOhm_m2": 0.315, "conductance_per_fOhm_m2": 1.318, "perfect_crystal's_ballistic_conductance_per_fOhm_m2": 2.25, "percent_of_channels_reflected": 41.5, "program's_estimate_of_the_k_sum's_error_in_the_conductance_percent": 0.9}}, "range_across_methods_as_percent_of_their_mean": 3.8, "resistivity_that_one_such_boundary_across_a_line_every_10_nm_would_add_uOhm_cm": {"r²SCAN": 3.21, "PBEsol": 3.27, "LAK": 3.15}, "copper_calculated_likewise": {"boundary": "Σ77 (645)[11-2] symmetric tilt boundary", "specific_resistance_fOhm_m2": {"r²SCAN": 0.197, "PBEsol": 0.196, "LAK": 0.202}, "this_boundary's_over_that": {"r²SCAN": 1.6, "PBEsol": 1.7, "LAK": 1.6}}, "the_boundary": {"about": "In r²SCAN, for the clean boundary in the periodic bicrystal. A bond joins atoms within 3.24 Å. An atom is disturbed if its neighbours lie, as a root mean square, over a tenth of the shortest bond from their places in either grain.", "lattice_constants_A": [3.801, 3.801, 3.801], "energy_J_m2": 1.274, "excess_volume_A3_per_A2": 0.22, "repeat's_area_A2": 63.4, "the_boundary's_plane_is": "a glide plane", "disturbed_atoms_per_nm2": 34.7, "net_bonds_missing_per_nm2": 12.6, "shortest_distances_A": {"bicrystal": {"Rh–Rh": 2.45}, "bulk": {"Rh–Rh": 2.69}}}, "its_electrons": {"method": "r²SCAN", "percent_reflected_at_0.15_eV_below_the_Fermi_level_at_it_and_0.15_eV_above": [42, 42, 42], "least_and_most_Bader_charge_e": {"between_the_crystals": {"Rh": [-0.02, 0.02]}, "in_the_lower_crystal": {"Rh": 0.0}}}, "structure": {"repeat_in_the_plane_A": [[4.6548, 0.0, 0.0], [1.5516, 13.6152, 0.0]], "lower_crystal": {"fills_the_heights_below_A": 2.711, "vectors_A": [[4.6548, 0.0, 0.0], [1.5516, 13.6152, 0.0], [-2.3274, -1.3262, 0.2166]], "atoms_A": [["Rh", 0.388, 3.404, 5.851]]}, "atoms_between_A": [["Rh", 3.496, 8.357, 2.816], ["Rh", 1.171, 7.028, 3.041], ["Rh", 3.501, 5.707, 3.261], ["Rh", 1.167, 4.381, 3.474], ["Rh", 3.49, 3.055, 3.693], ["Rh", 1.16, 1.732, 3.908], ["Rh", 3.491, 0.404, 4.117], ["Rh", 2.719, 12.694, 4.328], ["Rh", 5.043, 11.36, 4.554], ["Rh", 2.711, 10.031, 4.764], ["Rh", 5.038, 8.705, 4.983], ["Rh", 2.727, 7.381, 5.217], ["Rh", 5.061, 6.062, 5.427], ["Rh", 2.727, 4.734, 5.634], ["Rh", 0.39, 3.409, 5.857], ["Rh", 2.719, 2.076, 6.072], ["Rh", 0.391, 0.749, 6.287], ["Rh", 4.279, 13.044, 6.491], ["Rh", 1.95, 11.731, 6.695], ["Rh", 4.263, 10.393, 6.915], ["Rh", 1.93, 9.051, 7.131], ["Rh", 4.266, 7.721, 7.392], ["Rh", 1.954, 6.407, 7.622], ["Rh", 4.277, 5.104, 7.801], ["Rh", 1.936, 3.766, 7.99], ["Rh", 4.258, 2.426, 8.234], ["Rh", 1.937, 1.089, 8.442], ["Rh", 5.836, 13.395, 8.697], ["Rh", 3.504, 12.091, 8.885], ["Rh", 5.835, 10.761, 9.015], ["Rh", 3.47, 9.403, 9.251], ["Rh", 1.179, 8.089, 9.558], ["Rh", 3.476, 6.873, 10.003], ["Rh", 1.128, 5.505, 10.025], ["Rh", 3.459, 4.19, 10.09], ["Rh", 1.216, 2.727, 10.289], ["Rh", 3.406, 1.323, 10.625], ["Rh", 1.122, 0.166, 11.085], ["Rh", 5.038, 12.405, 11.117], ["Rh", 2.703, 11.057, 11.166], ["Rh", 5.025, 9.815, 11.215], ["Rh", 4.249, 3.008, 12.188], ["Rh", 1.927, 4.249, 12.237], ["Rh", 4.262, 5.597, 12.286], ["Rh", 1.898, 6.974, 12.318], ["Rh", 4.182, 8.13, 12.778], ["Rh", 1.992, 9.535, 13.114], ["Rh", 4.234, 10.998, 13.313], ["Rh", 1.903, 12.312, 13.378], ["Rh", 2.7, 0.066, 13.4], ["Rh", 0.403, 1.281, 13.845], ["Rh", 2.695, 2.595, 14.152], ["Rh", 5.059, 3.953, 14.389], ["Rh", 2.728, 5.284, 14.518], ["Rh", 5.06, 6.588, 14.706], ["Rh", 2.713, 7.897, 14.961], ["Rh", 5.033, 9.234, 15.169], ["Rh", 2.712, 10.573, 15.413], ["Rh", 5.053, 11.912, 15.602], ["Rh", 2.73, 13.214, 15.781], ["Rh", 3.49, 0.913, 16.011], ["Rh", 1.154, 2.243, 16.272], ["Rh", 3.487, 3.586, 16.488], ["Rh", 1.174, 4.924, 16.708], ["Rh", 3.503, 6.236, 16.912], ["Rh", 1.167, 7.557, 17.116], ["Rh", 3.495, 8.883, 17.331], ["Rh", 1.166, 10.217, 17.546], ["Rh", 3.503, 11.541, 17.769], ["Rh", 5.837, 12.87, 17.976], ["Rh", 1.951, 0.573, 18.186], ["Rh", 4.262, 1.897, 18.42], ["Rh", 1.935, 3.223, 18.639], ["Rh", 4.267, 4.552, 18.85], ["Rh", 1.944, 5.887, 19.075], ["Rh", 4.267, 7.212, 19.286], ["Rh", 1.936, 8.54, 19.495], ["Rh", 4.265, 9.863, 19.71], ["Rh", 1.943, 11.188, 19.929], ["Rh", 4.277, 12.514, 20.142], ["Rh", 0.395, 0.221, 20.362], ["Rh", 2.72, 1.55, 20.587]], "upper_crystal": {"fills_the_heights_above_A": 20.692, "vectors_A": [[-4.6548, 0.0, 0.0], [-1.5516, -13.6152, 0.0], [2.3274, 1.3262, 0.2166]], "atoms_A": [["Rh", 1.164, 10.211, 17.552]]}}, "run_times": ["r²SCAN relaxation between two leads, in our DFT code (146 atoms): 171 s on 32 vCPUs (AMD EPYC).", "r²SCAN transmission in our DFT code (220 atoms): 8,775 s on 32 vCPUs (AMD EPYC 9755).", "PBEsol transmission in our DFT code (220 atoms): 8,733 s on 32 vCPUs (Intel Xeon).", "LAK transmission in our DFT code (220 atoms): 28,756 s on 32 vCPUs (Intel Xeon)."]}